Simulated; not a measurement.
{"formula": "Rb2Zn5P4", "space_group": "Cmcm", "property": "relaxed structure and formation energy", "method": {"name": "r²SCAN", "program": "dft", "known_error": "On compounds other than oxides and halides in our tests, it missed measured formation enthalpies by 0.06 eV per atom and volumes by 1.6% on average. Its competing phases and elements may have used any of our builds. Put on one zero, their energies agreed within 0.13 meV per atom in nine of ten, but about one magnetic run in fifty ended in another state."}, "notes": ["A learned potential took the relaxation's first steps, and DFT finished it. No distortion of lower symmetry was looked for, except any that an order of spins or orbitals brings, so the crystal may be unstable against one.", "The hull is built from a list of measured and predicted phases of these elements, in the same method. Most of those were relaxed by a learned potential and then loosely by DFT, which in a few left the potential's cell as it was.", "A label such as Zn1 counts that element's sites, in the structure's order.", "The formation energy is relative to bcc Rb, hcp Zn and black P (measured enthalpies usually start from red P or else from white P, which lies higher).", "Our list of phases has no other structure of this formula, so none was compared."], "structure": {"cell": {"a": 11.28, "b": 6.888, "c": 11.388}, "sites": [["Rb", "8e", 0.2162, 0, 0], ["Zn", "4c", 0, 0.0137, 0.25], ["Zn", "8f", 0, 0.3427, 0.6069], ["Zn", "8g", 0.1462, 0.3804, 0.25], ["P", "8f", 0, 0.285, 0.1008], ["P", "8g", 0.1543, 0.7581, 0.25]], "relaxed_in": "r²SCAN", "before_relaxation": {"source": "a guess, made by putting other elements into another crystal's structure, and relaxing or resizing it with learned potentials", "space_group": "Cmcm", "cell": {"a": 11.251, "b": 6.895, "c": 11.382}, "sites": [["Rb", "8e", 0.2159, 0, 0], ["Zn", "4c", 0, 0.0101, 0.25], ["Zn", "8f", 0, 0.3459, 0.6067], ["Zn", "8g", 0.1463, 0.3805, 0.25], ["P", "8f", 0, 0.2838, 0.1012], ["P", "8g", 0.1542, 0.755, 0.25]]}}, "values": {"formation_energy_eV_per_atom": -0.44, "energy_above_hull_meV_per_atom": 7, "cohesive_energy_eV_per_atom": 2.48, "band_gap_eV": 1.03, "gap_is_direct": false, "least_direct_gap_eV": 1.51, "density_g_per_cm3": 4.67, "volume_Å3_per_atom": 20.11, "magnetic_order": "none", "dimensions_of_bonding": 3, "is_polar": false, "nearest_neighbours_Å": {"Zn–P": 2.4, "Rb–P": 3.33}, "neighbours": {"Rb": "8 P at 3.33 to 3.71 Å, 6 Zn (2 at 3.35, 2 at 3.59 and 2 at 3.61 Å) and 2 Rb at 3.53 Å [RbP₈ square antiprism]", "Zn1": "4 P (2 at 2.48 and 2 at 2.53 Å) and 4 Zn (2 at 2.95 and 2 at 3.02 Å)", "Zn2": "4 P (1 at 2.40, 2 at 2.48 and 1 at 2.57 Å) and 3 Zn (1 at 2.95 and 2 at 3.00 Å) [ZnP₄, with angles of 89, 98, 107 and 127°]", "Zn3": "4 P (1 at 2.40, 2 at 2.46 and 1 at 2.60 Å) and 3 Zn (2 at 3.00 and 1 at 3.02 Å) [ZnP₄, with angles of 87, 107, 109 and 122°]", "P1": "5 Zn at 2.40 to 2.57 Å and 4 Rb (2 at 3.33 and 2 at 3.71 Å)", "P2": "5 Zn (1 at 2.40, 3 at 2.48 and 1 at 2.60 Å) and 4 Rb (2 at 3.37 and 2 at 3.66 Å)"}, "lowest_mixture_of_other_formulas": [{"formula": "RbZn4P3", "space_group": "P4/mmm", "share_of_atoms": 0.727, "formation_energy_eV_per_atom": -0.408, "structure_is_from": "the Materials Project"}, {"formula": "RbZnP", "space_group": "P6_3/mmc", "share_of_atoms": 0.273, "formation_energy_eV_per_atom": -0.553, "structure_is_by_analogy": true}], "energy_above_that_mixture_meV_per_atom": 7}, "notes_on_the_results": {"notes": ["Through their 4 P, Zn1 and Zn3 each share edges with 4 Zn, and corners with 8 Zn (Zn–P–Zn 113 to 142°). Through its 4 P, Zn2 shares edges with 5 Zn, and corners with 6 Zn (Zn–P–Zn 130 to 142°). That count leaves out Rb.", "The relaxed crystal is itself among the listed phases, one built by analogy with a form of Rb₂Zn₅As₄.", "No moments survive from a start with parallel spins.", "The band gap is indirect, from Γ to a point near k = (1, 0.3, 0). The least direct gap lies at a point near k = (1, 0.27, 0). Here k is in the reciprocal axes of the conventional cell.", "At its size, the gap in r²SCAN is typically 20 to 40% too narrow, by our tests, and can be under half the real one."]}, "run_times": {"relaxation_and_ground_state": ["The learned potential PET-MAD, first guess at the structure, which DFT may not use (22 atoms): 17 s on 4 vCPUs (Intel Xeon).", "r²SCAN single point (22 atoms, 24 k-points, spin-polarised): 50 s on 4 vCPUs (Intel Xeon).", "r²SCAN single point (22 atoms, 108 k-points): 18 s on 16 vCPUs (Intel Xeon).", "r²SCAN relaxation (22 atoms, 24 k-points, 5 steps): 13 s on 16 vCPUs (Intel Xeon).", "r²SCAN single point with band energies, 3 runs (22 atoms, 24 k-points): from 9 s (bands at 32 k-points) to 23 s (bands at 45 k-points) on 16 vCPUs, summing to 43 s.", "r²SCAN single point with band energies (22 atoms, 24 k-points, bands at 8 k-points): 17 s on 4 vCPUs (Intel Xeon).", "Together these used 25 vCPU-minutes."]}}